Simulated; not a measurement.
{"formula": "YAlCO", "space_group": "P6_3mc", "property": "phonon spectrum", "method": {"name": "harmonic phonons by finite displacements in r²SCAN", "program": "The DFT code for the forces and phonopy 4.13 for the interpolation, with our own scripts for the force constants and sums", "known_error": "In our tests of r²SCAN on insulators without moments, the highest optical frequency at Γ, without any longitudinal shift, was typically 1.3% from the measured one (91 crystals) and the entropy at 298 K 1.2% (62), with nine in ten within about 6 and 4%, but one soft polar mode was 30% too low."}, "notes": ["The force constants are from frozen waves at 8 distinct wavevectors, on a superlattice that is at least 13 Å across.", "The LO–TO splitting is from Born charges and ε∞ found by perturbation theory with r²SCAN.", "The sums over the modes are given whether or not the crystal survives to each temperature, and leave out anharmonicity and thermal expansion.", "An instability between the calculated wavevectors could be missed, as could a weak one to a uniform strain.", "The Debye temperature is that of a Debye spectrum with the same mean frequency, and can lie far from the usual one, which rests on the sound waves.", "The dispersion's lines are in the reciprocal axes of the conventional cell, and run from Γ up to the wave that doubles the primitive cell. A point with * is interpolated, which is least sure for the lowest branches, and can make a real mode imaginary. At ζ = 0 the longitudinal modes have their shift for that direction.", "The remaining notes are on the crystal's structure and ground state.", "The gap in r²SCAN is typically 20 to 30% too narrow, by our tests."], "values": {"has_imaginary_modes": false, "highest_frequency_cm-1": 797, "optical_frequencies_at_gamma_cm-1": [106, 106, 203, 203, 206, 209, 209, 312, 331, 362, 362, 362, 362, 520, 520, 520, 520, 570, 613, 674, 797], "frequencies_at_zone_boundary_cm-1": {"A": [74, 74, 74, 74, 129, 129, 206, 206, 206, 206, 362, 362, 362, 362, 374, 374, 520, 520, 520, 520, 609, 609, 797, 797], "M": [93, 131, 152, 161, 238, 264, 270, 280, 317, 340, 371, 373, 374, 388, 405, 444, 496, 508, 512, 521, 630, 633, 660, 666], "L": [114, 114, 156, 156, 253, 253, 272, 272, 335, 335, 365, 365, 373, 373, 432, 432, 510, 510, 510, 510, 630, 630, 664, 664]}, "dispersion_cm-1": {"(ζ, 0, 0)": {"ζ = 0": [0, 0, 0, 106, 106, 203, 203, 206, 209, 222, 312, 331, 362, 362, 362, 413, 520, 520, 520, 570, 613, 674, 689, 797], "ζ = 1/8*": [67, 67, 112, 117, 139, 172, 214, 221, 238, 247, 313, 317, 364, 364, 374, 419, 518, 520, 542, 561, 610, 671, 684, 768], "ζ = 1/4": [108, 114, 126, 138, 193, 200, 238, 249, 280, 307, 312, 328, 366, 370, 383, 432, 515, 518, 535, 568, 600, 664, 671, 719], "ζ = 3/8*": [97, 129, 142, 155, 223, 252, 258, 272, 315, 325, 348, 365, 368, 375, 401, 443, 504, 510, 516, 542, 614, 650, 660, 683], "ζ = 1/2": [93, 131, 152, 161, 238, 264, 270, 280, 317, 340, 371, 373, 374, 388, 405, 444, 496, 508, 512, 521, 630, 633, 660, 666]}, "(ζ, ζ, 0)": {"ζ = 0": [0, 0, 0, 106, 106, 203, 203, 206, 209, 222, 312, 331, 362, 362, 362, 413, 520, 520, 520, 570, 613, 674, 689, 797], "ζ = 1/6*": [111, 116, 137, 152, 198, 213, 261, 268, 290, 313, 314, 331, 376, 377, 382, 430, 522, 527, 529, 564, 598, 659, 663, 704], "ζ = 1/4": [96, 117, 181, 188, 221, 247, 297, 301, 323, 326, 350, 357, 389, 392, 394, 422, 490, 523, 549, 552, 615, 638, 656, 669], "ζ = 1/3*": [103, 103, 212, 212, 216, 245, 310, 310, 330, 330, 377, 382, 382, 390, 397, 397, 494, 494, 564, 568, 629, 629, 653, 661], "ζ = 1/2": [93, 131, 152, 161, 238, 264, 270, 280, 317, 340, 371, 373, 374, 388, 405, 444, 496, 508, 512, 521, 630, 633, 660, 666]}, "(0, 0, ζ)": {"ζ = 0": [0, 0, 0, 106, 106, 203, 203, 206, 209, 209, 331, 362, 362, 362, 362, 402, 520, 520, 520, 520, 605, 613, 796, 797], "ζ = 1/8*": [20, 20, 33, 104, 104, 199, 203, 203, 209, 209, 335, 362, 362, 362, 362, 401, 520, 520, 520, 520, 606, 613, 796, 797], "ζ = 1/4*": [39, 39, 66, 97, 97, 182, 204, 204, 208, 208, 346, 362, 362, 362, 362, 395, 520, 520, 520, 520, 607, 612, 797, 797], "ζ = 3/8*": [58, 58, 87, 87, 99, 157, 205, 205, 208, 208, 360, 362, 362, 362, 362, 386, 520, 520, 520, 520, 608, 611, 797, 797], "ζ = 1/2": [74, 74, 74, 74, 129, 129, 206, 206, 206, 206, 362, 362, 362, 362, 374, 374, 520, 520, 520, 520, 609, 609, 797, 797]}}, "density_of_states": {"bin_width_cm-1": 40, "percent_of_modes": [0, 1, 8, 5, 5, 7, 7, 8, 8, 13, 6, 0, 7, 9, 1, 7, 6, 2, 1, 0]}, "mean_frequency_cm-1": 379, "mean_frequency_by_element_cm-1": {"Y": 187, "Al": 364, "C": 524, "O": 440}, "debye_temperature_of_the_mean_frequency_K": 727, "widest_gap_cm-1": 43, "branch_groups": [{"branches": 16, "range_cm-1": [0, 444], "kinetic_energy_percent": {"Y": 37, "Al": 30, "O": 26}}, {"branches": 4, "range_cm-1": [487, 570], "kinetic_energy_percent": {"C": 79, "O": 10}}, {"branches": 4, "range_cm-1": [598, 797], "kinetic_energy_percent": {"C": 45, "O": 34, "Al": 20}}], "zero_point_energy_meV_per_atom": 70.5, "vibrational_free_energy_meV_per_atom": {"50 K": 70, "100 K": 69, "200 K": 62, "298 K": 48, "600 K": -30, "1000 K": -188}, "vibrational_entropy_J_per_K_mol_atoms": {"50 K": 0.7, "100 K": 3.3, "200 K": 10.3, "298 K": 16.9, "600 K": 31.7, "1000 K": 43.8}, "isochoric_heat_capacity_J_per_K_mol_atoms": {"50 K": 1.9, "100 K": 6.3, "200 K": 14.3, "298 K": 18.6, "600 K": 23.0, "1000 K": 24.2}, "isochoric_specific_heat_at_298_K_J_per_g_K": 0.518, "mean_on_site_force_constant_N_per_m": {"Y": 225, "Al": 245, "C": 204, "O": 202}, "rms_displacement_along_one_axis_at_298_K_Å": {"Y": 0.064, "Al": 0.064, "C": 0.066, "O": 0.069}, "rms_displacement_along_one_axis_at_0_K_Å": {"Y": 0.035, "Al": 0.045, "C": 0.054, "O": 0.053}, "rms_displacement_by_axis_at_298_K_Å": {"Y": {"c": 0.079, "perpendicular to c": 0.056}, "Al": {"c": 0.055, "perpendicular to c": 0.068}, "C": {"c": 0.073, "perpendicular to c": 0.063}, "O": {"c": 0.059, "perpendicular to c": 0.074}}}, "structure": {"cell": {"a": 3.44, "c": 10.445}, "sites": [["Y", "2b", "1/3", "2/3", 0], ["Al", "2a", 0, 0, 0.2208], ["C", "2b", "1/3", "2/3", 0.65], ["O", "2a", 0, 0, 0.3929]], "relaxed_in": "r²SCAN", "starting_structure": "a calculated one, made by putting other elements into a structure from the Materials Project or the Crystallography Open Database and relaxing it with the learned potential PET-OMat"}, "ground_state": {"method": "r²SCAN", "program": "dft", "energy_above_hull_meV_per_atom": 23, "magnetic_order": "none"}, "notes_on_the_results": {"notes": ["The optical frequencies at Γ are without the shift of the longitudinal modes, which takes none above the highest.", "The zone's boundary is listed only where a wave doubles the cell. The softest mode there has 72% of its kinetic energy on Y and 14% on Al, and moves the atoms mostly perpendicular to c. Y moves furthest."]}, "run_times": {"this_property": ["r²SCAN single point (8 atoms, 576 k-points): 13 s on 4 vCPUs (AMD EPYC).", "r²SCAN single point, 59 runs: from 7 s (8 atoms, 576 k-points) to 44 s (32 atoms, 144 k-points) on 16 vCPUs (AMD EPYC), summing to 25 min.", "r²SCAN DFPT permittivity and Born charges with their ground state (8 atoms, 192 k-points, further k-points of its own for the field's response): 26 s on 4 vCPUs (AMD EPYC).", "phonopy, phonon spectrum and thermal properties from given force constants (8 atoms): 3 s on 4 vCPUs (AMD EPYC).", "phonopy, phonon density of states from given force constants (8 atoms): 2 s on 4 vCPUs (AMD EPYC).", "phonopy, phonon dispersion from given force constants (8 atoms): 2 s on 4 vCPUs (AMD EPYC).", "Together these used 6.6 vCPU-hours."]}}